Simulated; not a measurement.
{"formula": "CaNi4Ga8", "space_group": "I4/mmm", "property": "orbital make-up of the electronic states", "method": {"name": "r²SCAN, with Löwdin's projections of the states", "program": "our DFT code", "known_error": "In our tests on 61 crystals, our DFT code and VASP agreed within 0.05 eV on a centre and 1 point on a share nine times in ten, but another choice of orbitals often changes a share by 10 to 60% of itself, and typically moves a centre by 0.1 eV, or by 0.3 for an early metal's d and 0.7 for a metal's p."}, "notes": ["Our DFT code projects the states on free atoms' orbitals, made orthogonal by Löwdin's method, and our own script averages over energy, so counts and shares are approximate.", "A shell's centre is the mean energy of the middle 80% of its filled states, over all its element's atoms, and its marks are the means around their 10% and 90% points. Its count includes its share of the bonds, so a formally empty shell has one too.", "Energies are from the Fermi level, and states are counted down to −12 eV, or −17 for Ga 4s and Ga 4p. A shell may have gaps between its marks, so its centre is a mean and needn't be a level. Weight in a distant band can pull a mark far out, and the centre too.", "Densities of states are of both spins, and are converged to about 5%, except beside narrow peaks and in dips. Those at the Fermi level are averaged over about 0.1 eV, so beside a steep edge they take in its tail.", "The rest of the states lies in shells that aren't named, such as most elements' outer s, or in no orbital, as between the atoms. Most metals' empty p shells aren't projected on, so their neighbours' counts and shares take in part of that weight.", "The empty d shell of Ca is projected on for the shares, and not for the counts.", "The d shell of Ca is wide enough to take in part of the neighbours' states, so its weight at the Fermi level can be too high."], "values": {"filled_shells": {"Ni 3d": {"electrons_per_atom": 8.9, "centre_eV": -2.17, "lower_mark_eV": -3.7, "upper_mark_eV": -1.0}, "Ga 4s": {"electrons_per_atom": 1.1, "centre_eV": -7.04, "lower_mark_eV": -10.9, "upper_mark_eV": -2.6}, "Ga 4p": {"electrons_per_atom": 2.3, "centre_eV": -4.27, "lower_mark_eV": -9.2, "upper_mark_eV": -0.9}}, "states_at_the_fermi_level_per_eV_per_atom": 0.31, "mean_states_per_eV_per_atom_in_ranges_from_the_fermi_level": {"−1.5 to 0 eV": 0.68, "−0.3 to 0 eV": 0.39, "0 to 0.3 eV": 0.29, "0 to 1.5 eV": 0.28}, "shares_at_the_fermi_level_percent": {"Ni 3d": 44, "Ga 4p": 35, "Ga 4s": 8, "Ca 3d": 8, "the rest": 5}, "states_at_the_fermi_level_per_eV_per_atom_of_its_element": {"Ca 3d": 0.31, "Ni 3d": 0.44, "Ga 4s": 0.043, "Ga 4p": 0.18}}, "structure": {"cell": {"a": 8.504, "c": 5.117}, "sites": [["Ca", "2a", 0, 0, 0], ["Ni", "8f", 0.25, 0.25, 0.25], ["Ga", "8i", 0.3425, 0, 0], ["Ga", "8j", 0.2754, 0.5, 0]], "relaxed_in": "r²SCAN", "starting_structure": "a calculated one from the Alexandria database"}, "ground_state": {"method": "r²SCAN", "program": "our DFT code", "energy_above_hull_meV_per_atom": 73, "magnetic_order": "none"}, "notes_on_the_results": {"notes": ["Within 1.5 eV of the Fermi level the density of states, per eV and atom and averaged over about 0.1 eV, is highest (1.62) at −1.35 eV. Within 1.5 eV of the Fermi level it is lowest (0.24) at +1.20 eV."]}, "run_times": {"this_property": ["Our DFT code, r²SCAN single point with density of states, 2 runs (13 atoms, 8×8×8 k-mesh, 15×15×15 k-mesh for the density of states): 23 to 38 s each on 16 vCPUs (AMD EPYC).", "Of these, the runs added for the analysis of the shells (methods run: r²SCAN) used 6.1 vCPU-minutes.", "Of these, the runs added for the analysis of the Fermi level (methods run: r²SCAN) used 10 vCPU-minutes.", "A calculation may also rest on runs that weren't added for it."]}}